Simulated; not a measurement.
{"formula": "CdIn4P4Se", "space_group": "R3m", "property": "point defect", "of": {"defect": "P on Se's site"}, "method": {"name": "DD-RSH-CAM supercell at one k-point, with the atoms held where r²SCAN+rVV10 left them after a search in PBEsol, and corrected for its size", "program": "VASP 6.6.1, with our DFT code for the band gap and the permittivities, and pydefect 0.10.1 for the correction"}, "notes": ["Charges from +1 to −1 were calculated, in a supercell of 70 atoms whose images lie 11.1 Å apart. There, at one mean-value k-point, away from Γ, VASP relaxed ten defect structures with PBEsol, and then, with r²SCAN+rVV10, the best at each charge that the defect held. A relaxation stops, often at its first step in the second functional, once it is predicted to gain under 4 meV more in the first or 8 meV in the second, and that gain is counted. One that runs out of steps may have up to 50 meV left. The size correction (after Kumagai and Oba) uses a static permittivity of 12.1 to 12.2 by axis.", "Only the nearest neighbours are listed, so longer bonds may be left out.", "A shallow level's depth isn't the hybrid's own, since the model takes its mass and permittivity from the study in r²SCAN."], "caution": "Some of these results are doubtful; see the notes after them.", "values": {"host_band_gap_eV": 1.34, "stable_charges": [0, -1], "transition_levels": [{"charges": "0/-1", "above_valence_band_eV": 0.06, "below_conduction_band_eV": 1.28, "kind": "shallow acceptor"}]}, "structure": {"cell": {"a": 4.178, "c": 51.618}, "sites": [["Cd", "3a", 0, 0, 0], ["In", "3a", 0, 0, 0.1957], ["In", "3a", 0, 0, 0.3977], ["In", "3a", 0, 0, 0.5945], ["In", "3a", 0, 0, 0.7967], ["P", "3a", 0, 0, 0.0484], ["P", "3a", 0, 0, 0.2455], ["P", "3a", 0, 0, 0.4475], ["P", "3a", 0, 0, 0.8464], ["Se", "3a", 0, 0, 0.645]], "relaxed_in": "r²SCAN+rVV10", "starting_structure": "a calculated one, made by putting other elements into a structure from the Materials Project or the Crystallography Open Database and relaxing it with the learned potential PET-OMat"}, "ground_state": {"method": "r²SCAN+rVV10", "program": "our DFT code", "energy_above_hull_meV_per_atom": 11, "magnetic_order": "none"}, "notes_on_the_results": {"notes": ["VASP then ran DD-RSH-CAM on two of the defect's structures and on the perfect cell, with the atoms held. Those are the states that were stable in r²SCAN or might become so, and the hybrid hasn't tested any other charge. The valence-band top is the perfect cell's highest level, moved by r²SCAN's step from its k-point to the true top, and the gap of 1.3 eV is DD-RSH-CAM's by our DFT code. DD-RSH-CAM's share of exact exchange falls from 100% at short range to 11% at long range, which is the inverse of the crystal's electronic permittivity, and is half way between at 0.4 Å.", "As the Fermi level rises through the gap, the defect's charge goes from 0 to −1. (0/−1) is shallow: no deeper state of its hole was found, and a hydrogen-like model with a calculated band mass of 0.61 free-electron masses binds it by roughly 0.056 eV. No positive state was found to be stable in the gap.", "Counting from the valence-band top, the study from r²SCAN+rVV10's energies, in HSE06's gap of 1.2 eV, has (0/−1) shallow, about 0.056 eV from the valence-band top by a hydrogen-like model.", "At a charge of −1, it has 1 In at 2.47 Å and 3 Cd at 2.49 Å, where Se had 1 In at 2.61 Å and 3 Cd at 2.66 Å.", "In DD-RSH-CAM some of the charge is in a band at a charge of 0, so that state is left out.", "These further numbers aren't settled. A state at a charge of 0 isn't counted, since some of the charge is in a band. If it is counted, then by DD-RSH-CAM's own states, at 0 and −1, (0/−1) lies 0.23 eV above the valence-band top. The energy of so spread a hole depends on the cell. At its one k-point, the perfect crystal's highest filled level lies 0.15 eV below the valence-band top, and the hole gains up to 0.16 eV by exchange with itself.", "The remaining notes are on the crystal's structure and ground state.", "At its size, the gap in r²SCAN+rVV10 is typically 20 to 40% too narrow, by our tests, and can be under half the real one."], "on_the_method": {"known_error": "This sort of defect wasn't checked systematically, but donors' levels deeper than 0.1 eV were 0.4 eV from measured ones on average, and anion vacancies' 0.2 eV."}}, "run_times": {"this_property": ["Our DFT code, r²SCAN DFPT permittivity and Born charges with their ground state (10 atoms, 121 k-points, 484-point k-mesh for the density and further k-points of its own for the field's response): 80 s on 16 vCPUs (AMD EPYC).", "Our DFT code, RPA@r²SCAN dielectric matrix at one q-point with its ground state (10 atoms, 4 k-points, 1,085 empty bands, 150 eV screening cutoff): 25 s on 16 vCPUs (AMD EPYC).", "Our DFT code, DD-RSH-CAM single point (10 atoms, 100 k-points): 2.7 min on 16 vCPUs (AMD EPYC).", "Our DFT code, DD-RSH-CAM's screened stand-in single point with band energies (10 atoms, 100 k-points, bands at 1 k-point): 94 s on 16 vCPUs (AMD EPYC).", "Our DFT code, r²SCAN single point, 2 runs (10 atoms): 10 s (49 k-points) and 15 s (196 k-points) on 4 vCPUs.", "Our DFT code, r²SCAN single point with band energies, 2 runs (10 atoms, 121 k-points): 14 s (bands at 3 k-points) and 24 s (bands at 72 k-points) on 4 vCPUs (AMD EPYC).", "Our DFT code, HSE06 single point with band energies (10 atoms, 100 k-points, bands at 1 k-point): 2.1 min on 16 vCPUs (AMD EPYC).", "Our DFT code, r²SCAN single point with band energies (10 atoms, 100 k-points, bands at 4 k-points): 13 s on 4 vCPUs (AMD EPYC).", "Our DFT code, r²SCAN DFPT Γ-point phonons, permittivity and Born charges with their ground state (10 atoms, 121 k-points, 484-point k-mesh for the density and further k-points of its own for the field's response): 2.1 min on 16 vCPUs (AMD EPYC).", "pydefect, finite-size charge corrections, 10 runs: 2 to 4 s each on 4 vCPUs (AMD EPYC), summing to 29 s.", "Its runs, timed or not, include those on the perfect crystal, and the semilocal search for the defect's structures."]}}